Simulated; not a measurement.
{"formula": "TmBi2O4Br", "space_group": "P4/mmm", "property": "effective masses", "method": {"name": "r²SCAN without spin–orbit coupling or phonons, as the bare bands' conductivity masses, averaged over each edge's carriers at 300 K", "program": "Our DFT code and BoltzTraP2 26.3.1", "known_error": "Without spin–orbit coupling, masses in compounds of Tl, Pb, Bi, Po or At can be far off, and in our tests on two lead chalcogenides were about four times the measured ones or more."}, "notes": ["A carrier's mass is the harmonic mean over directions.", "The distance to the next band is the least at one k-point, among the states within 0.1 eV of the edge.", "Spin–orbit coupling on its heavy atoms can change the masses markedly.", "Real 4f levels, which are left out, can lie within the gap, and then take the place of a band edge.", "The remaining notes are on the crystal's structure and ground state.", "Tm is calculated as trivalent, with its 4f electrons held in the core, so their moment and levels are left out. Its PAW file is pslibrary's, regenerated with an added f projector that was set by agreement with VASP.", "The gap in r²SCAN is typically 20 to 30% too narrow, by our tests.", "With spin–orbit coupling a gap in r²SCAN is usually too narrow, so it needn't be nearer the real one than the gap without.", "The ground state's values with spin–orbit coupling are our DFT code's without it, plus the changes that VASP finds in r²SCAN, since our DFT code can't add it with our PAW files that hold 4f electrons in the core."], "caution": "The crystal's structure or ground state is in some doubt; see the notes after the results.", "structure": {"cell": {"a": 3.848, "c": 9.235}, "sites": [["Tm", "1a", 0, 0, 0], ["Bi", "2h", 0.5, 0.5, 0.2661], ["O", "4i", 0, 0.5, 0.1452], ["Br", "1b", 0, 0, 0.5]], "relaxed_in": "r²SCAN", "starting_structure": "a measured one from the Crystallography Open Database"}, "values": {"electron_mass_mₑ": 0.27, "electron_masses_by_direction_mₑ": {"in the ab plane": 0.22, "along c": 0.45}, "electron_density_of_states_mass_mₑ": 0.28, "effective_density_of_conduction_states_at_300_K_per_cm3": 3.6e+18, "conduction_bottom_at": "Γ", "distance_to_the_next_conduction_band_eV": 2.06, "hole_mass_mₑ": 0.96, "hole_masses_by_direction_mₑ": {"in the ab plane": 1.0, "along c": 0.82}, "hole_density_of_states_mass_mₑ": 1.9, "effective_density_of_valence_states_at_300_K_per_cm3": 6.4e+19, "valence_top_at": "R", "distance_to_the_next_valence_band_eV": 0.73}, "ground_state": {"method": "r²SCAN", "program": "our DFT code", "energy_above_hull_meV_per_atom": 0, "magnetic_order_without_4f_moments": "none"}, "notes_on_the_results": {"notes": ["The remaining notes are on the crystal's structure and ground state.", "The ground state's band edges weren't searched for again with spin–orbit coupling, so its gap with that may be too wide."]}, "run_times": {"this_property": ["Our DFT code, r²SCAN single point with band energies, 3 runs (8 atoms, 72 k-points): from 9 s (bands at 50 k-points) to 10 s (bands at 211 k-points) on 4 vCPUs (AMD EPYC), summing to 28 s.", "Our DFT code, r²SCAN single point with band energies, 3 runs (8 atoms, 72 k-points): from 10 s (bands at 251 k-points) to 10 s (bands at 320 k-points) on 16 vCPUs, summing to 30 s.", "BoltzTraP2, band interpolation and Boltzmann transport (8 atoms, 2 bands, 532 irreducible k-points): 28 s on 4 vCPUs (Intel Xeon).", "Together these used 12 vCPU-minutes."]}}